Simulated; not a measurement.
{"material": "amorphous SiO₂/largely crystalline HfO₂ with an oxide layer of 50% Be and 50% Mg", "family": "dipole layers between amorphous silica and largely crystalline hafnia", "design": {"dopant": "Mg", "codopant": "Be", "share": 50}, "added_cations_1e14_per_cm2": {"Be": 3.63, "Mg": 3.63}, "method": "Learned potentials made this structure. NEP89 quenched the two films, and PET-MAD relaxed them, and then, with every mass set to 25 u, melted the middle of the stack at 5000 K, held it at 3200 K for 4.5 ps, cooled it to 1400 K in 9 ps and then to 100 K, and relaxed it. r²SCAN at 500 eV (PAW, Γ point, dipole correction) then relaxed it for up to 12 steps, towards 0.12 eV/Å. Atoms tagged 0 stayed where the potentials put them, and those tagged 2 moved as one body. The undoped stacks' and crystalline oxides' values were calculated beforehand in the DFT code, with the same PAW files. A threshold shift is the vacuum step of a blank, which is the same stack with a layer of HfO₂, less this stack's.", "check_against_measurements": "This method missed its check: for six elements, differences between mean shifts were 0.32 V off, where 0.25 was allowed and predicting no change gives 0.44. That supports a large change's direction, and not its size. The other quantities are unchecked. No measured shift was compared for Be.", "limits": "There is no silicon channel, gate metal or fixed charge, and the layer was put at the interface by hand. The potentials have no explicit long-range electrostatics. PET-MAD's energies favour large dipoles more than r²SCAN's do, so it probably exaggerates differences between layers. The slab's free faces can set its gap. The melt's height is fixed by an assumed volume for each oxide, which the added thickness mostly repeats.", "note": "This is one small glass. Its step scatters from glass to glass by 0.6 to 1.2 V, depending on the layer, so only the mean of many is a prediction. A state's shares are as the DFT code divides it among the atoms, and another division would give other shares.", "zero_of_the_shifts": "The blank only adds HfO₂ to HfO₂, which should shift nothing, yet its vacuum step lies 0.26 ± 0.05 V from that of the stack with no layer, for an unknown cause. So the zero of these shifts is unsure by about that much, and those from the blank were mostly more negative than the measured ones. This layer's mean shift is negative from the blank and positive from the stack with no layer, so the calculation doesn't show which way it moves a threshold.", "threshold_shift_of_all_cells_V": {"mean": -0.134, "standard_error": 0.073, "cells": 125, "mean_from_the_stack_with_no_layer": 0.137}, "r2SCAN": {"vacuum_step_hafnia_less_silica_eV": -0.922, "slab_gap_eV": 4.494, "highest_filled_state_shares": {"O": 0.95, "Si": 0.0, "Hf": 0.04, "Be": 0.0, "Mg": 0.01}, "lowest_empty_state_shares": {"O": 0.4, "Si": 0.0, "Hf": 0.59, "Be": 0.0, "Mg": 0.0}, "threshold_shift_V": -1.077, "largest_force_left_eV_per_angstrom": 0.09, "dopants": {"Be": {"effective_coordination_number": 3.43, "oxygen_bond_angstrom": 1.597, "share_of_its_oxygens_on_Si": 0.45, "share_of_its_oxygens_on_Hf": 0.64}, "Mg": {"effective_coordination_number": 4.28, "oxygen_bond_angstrom": 2.035, "share_of_its_oxygens_on_Si": 0.59, "share_of_its_oxygens_on_Hf": 0.53}}, "Si_O_Si_bridges": 40, "oxygens_on_one_Si": 16, "O_O_bonds": 0}, "HSE06_on_that_structure": {"vacuum_step_hafnia_less_silica_eV": -1.017, "slab_gap_eV": 5.58}, "structure_from_the_learned_potentials": {"cell_angstrom": [10.5, 10.5, 28.0], "elements": "O O O O Si O O Si O O O Si O O Si O O Si O O O O O O O O O O Si O Si O Si O O Si O Si O O O O Si O Si O O Si O O Si Si Si O O Si O O O O O Si Si O Si Si O Si Si Si O O O O O O O O O O O Hf Hf O Hf Hf O O O O O O O O O O O O O Hf O Hf O Hf O O O Hf O O O O Hf O O O O O Hf O Hf O Hf Hf Hf Hf Hf Hf Hf Hf O O O Hf Hf O O Hf O O O Hf O Hf Be Mg Mg Be Be O Be O Mg O O O O Mg O O", "tags": "1011110101001111001100110100100110001000100101010101011100000001010010011121111122212121112221212222221212111222111122121121111121221222222211121111111111111111", "positions_angstrom": [[1.074, 2.09, 9.807], [8.316, 8.392, 5.542], [5.653, 3.919, 11.626], [1.792, 0.353, 12.389], [1.241, 0.332, 13.94], [4.698, 1.854, 17.012], [6.318, 6.711, 5.364], [4.458, 3.666, 10.521], [1.421, 1.264, 5.618], [6.152, 0.233, 10.476], [6.534, 1.057, 6.042], [5.37, 5.598, 6.055], [3.609, 0.313, 10.388], [4.334, 4.89, 9.494], [6.714, 9.358, 11.095], [0.425, 3.206, 12.089], [9.181, 1.003, 5.684], [1.27, 0.757, 8.914], [7.562, 9.688, 12.419], [9.533, 1.077, 11.186], [0.269, 9.429, 5.818], [5.67, 9.144, 5.85], [10.125, 8.957, 16.99], [3.614, 7.315, 9.53], [2.613, 5.385, 7.658], [5.545, 8.222, 11.161], [7.86, 4.992, 8.22], [8.038, 2.604, 7.4], [5.679, 3.916, 15.427], [3.978, 0.631, 5.818], [2.709, 4.539, 6.274], [9.233, 6.245, 10.051], [4.027, 7.552, 11.124], [3.137, 3.019, 6.572], [5.168, 0.045, 8.116], [8.206, 8.943, 8.442], [1.242, 9.976, 9.948], [0.126, 0.5, 6.201], [1.202, 4.577, 5.682], [2.591, 0.856, 7.988], [0.309, 1.594, 14.223], [9.595, 8.329, 7.864], [6.825, 8.054, 6.125], [3.771, 6.357, 12.175], [2.78, 1.459, 6.487], [4.869, 2.376, 9.59], [8.992, 4.563, 5.88], [0.026, 7.973, 13.858], [10.44, 6.802, 5.89], [6.043, 4.675, 13.997], [10.389, 5.257, 6.363], [2.409, 10.074, 11.133], [3.793, 6.082, 8.499], [9.777, 7.714, 12.42], [9.462, 3.662, 10.057], [6.88, 3.908, 12.741], [3.939, 5.173, 5.387], [8.042, 10.459, 7.877], [7.034, 8.044, 7.754], [0.086, 0.824, 7.813], [4.993, 6.322, 7.456], [9.786, 8.22, 6.248], [7.77, 4.099, 6.87], [8.03, 8.94, 10.071], [9.235, 4.966, 9.089], [4.925, 0.764, 9.572], [6.305, 4.276, 6.212], [5.329, 0.082, 6.493], [10.298, 2.407, 10.785], [7.97, 1.132, 6.765], [10.423, 5.112, 7.997], [2.906, 8.637, 11.617], [2.45, 0.017, 14.944], [4.24, 3.282, 15.0], [5.823, 7.132, 22.582], [10.068, 5.314, 16.872], [10.108, 4.259, 14.266], [4.605, 3.672, 18.941], [7.456, 8.577, 17.153], [2.351, 9.84, 17.94], [8.586, 1.88, 20.82], [1.866, 8.877, 22.208], [4.452, 0.129, 21.109], [5.137, 9.556, 16.496], [9.699, 3.63, 21.109], [5.893, 5.343, 18.51], [5.864, 5.375, 20.626], [8.045, 4.919, 12.331], [7.176, 3.493, 18.654], [2.088, 4.957, 16.586], [8.265, 7.126, 22.634], [3.013, 0.128, 22.633], [3.337, 5.379, 20.821], [9.921, 3.674, 18.933], [0.572, 7.13, 22.58], [5.034, 7.065, 18.915], [5.823, 3.628, 22.584], [0.615, 8.876, 20.623], [3.014, 3.628, 22.636], [1.865, 5.378, 22.208], [8.264, 0.128, 22.633], [7.118, 8.877, 22.21], [1.888, 7.048, 18.45], [1.866, 1.876, 22.209], [1.975, 3.66, 18.782], [0.614, 5.379, 20.622], [10.202, 0.184, 18.92], [0.913, 8.755, 18.569], [7.375, 0.483, 18.325], [3.336, 1.88, 20.82], [8.588, 8.878, 20.819], [8.585, 5.379, 20.818], [0.888, 5.443, 15.068], [2.1, 1.859, 17.06], [5.091, 4.834, 16.685], [7.322, 2.45, 13.117], [8.264, 3.63, 22.636], [5.864, 1.87, 20.626], [8.942, 7.214, 17.051], [0.613, 1.869, 20.624], [0.646, 2.029, 18.47], [4.725, 0.172, 19.039], [7.116, 1.876, 22.21], [8.833, 0.072, 17.125], [3.496, 0.212, 16.647], [0.923, 5.354, 18.481], [8.52, 3.8, 17.254], [3.371, 3.478, 17.198], [4.451, 3.629, 21.113], [5.923, 1.774, 18.586], [3.014, 7.128, 22.634], [5.864, 8.876, 20.626], [7.661, 10.455, 15.455], [9.702, 0.129, 21.107], [7.116, 5.378, 22.211], [3.336, 8.878, 20.819], [0.573, 3.63, 22.578], [4.451, 7.13, 21.11], [5.824, 0.129, 22.582], [0.572, 0.128, 22.58], [9.809, 7.101, 18.892], [9.744, 5.748, 11.84], [1.22, 5.6, 11.572], [9.702, 7.129, 21.107], [2.232, 6.189, 12.699], [5.674, 8.938, 18.519], [9.412, 9.668, 11.529], [0.034, 2.941, 13.612], [1.786, 4.145, 12.028], [2.207, 4.772, 13.611], [6.608, 9.496, 16.139], [9.788, 7.145, 15.062], [4.086, 4.357, 13.23], [3.184, 3.545, 11.514], [0.12, 9.578, 13.915], [1.427, 7.128, 13.844], [9.599, 1.979, 17.025], [7.707, 0.72, 13.665], [7.586, 5.746, 17.447], [7.071, 3.25, 15.941]]}, "structure_after_r2SCAN": {"cell_angstrom": [10.5, 10.5, 28.0], "elements": "O O O O Si O O Si O O O Si O O Si O O Si O O O O O O O O O O Si O Si O Si O O Si O Si O O O O Si O Si O O Si O O Si Si Si O O Si O O O O O Si Si O Si Si O Si Si Si O O O O O O O O O O O Hf Hf O Hf Hf O O O O O O O O O O O O O Hf O Hf O Hf O O O Hf O O O O Hf O O O O O Hf O Hf O Hf Hf Hf Hf Hf Hf Hf Hf O O O Hf Hf O O Hf O O O Hf O Hf Be Mg Mg Be Be O Be O Mg O O O O Mg O O", "tags": "1011110101001111001100110100100110001000100101010101011100000001010010011121111122212121112221212222221212111222111122121121111121221222222211121111111111111111", "positions_angstrom": [[1.083, 2.098, 9.789], [8.316, 8.392, 5.542], [5.748, 4.049, 11.54], [1.995, 0.502, 12.352], [1.497, 0.504, 13.916], [4.975, 2.099, 16.873], [6.318, 6.711, 5.364], [4.543, 3.696, 10.481], [1.421, 1.264, 5.618], [6.242, 0.281, 10.447], [6.534, 1.057, 6.042], [5.37, 5.598, 6.055], [3.69, 0.34, 10.344], [4.364, 4.904, 9.458], [6.772, 9.399, 11.074], [0.511, 3.307, 12.022], [9.181, 1.003, 5.684], [1.27, 0.757, 8.914], [7.612, 9.736, 12.397], [9.578, 1.147, 11.279], [0.269, 9.429, 5.818], [5.67, 9.144, 5.85], [10.384, 9.185, 16.85], [3.629, 7.342, 9.5], [2.613, 5.385, 7.658], [5.598, 8.276, 11.101], [7.86, 4.992, 8.22], [8.038, 2.604, 7.4], [5.897, 4.149, 15.31], [3.978, 0.631, 5.818], [2.709, 4.539, 6.274], [9.311, 6.257, 10.038], [4.084, 7.614, 11.071], [3.137, 3.019, 6.572], [5.168, 0.045, 8.116], [8.206, 8.943, 8.442], [1.281, 10.006, 9.978], [0.126, 0.5, 6.201], [1.202, 4.577, 5.682], [2.591, 0.856, 7.988], [0.615, 1.796, 14.216], [9.595, 8.329, 7.864], [6.825, 8.054, 6.125], [3.879, 6.411, 12.115], [2.78, 1.459, 6.487], [4.965, 2.408, 9.559], [8.992, 4.563, 5.88], [0.248, 8.151, 13.781], [10.44, 6.802, 5.89], [6.21, 4.895, 13.863], [10.389, 5.257, 6.363], [2.496, 10.136, 11.114], [3.793, 6.082, 8.499], [9.951, 7.897, 12.362], [9.45, 3.627, 9.999], [6.992, 4.052, 12.633], [3.939, 5.173, 5.387], [8.042, 10.459, 7.877], [7.034, 8.044, 7.754], [0.086, 0.824, 7.813], [4.993, 6.322, 7.456], [9.786, 8.22, 6.248], [7.77, 4.099, 6.87], [8.074, 8.952, 10.065], [9.235, 4.966, 9.089], [5.004, 0.799, 9.553], [6.305, 4.276, 6.212], [5.329, 0.082, 6.493], [10.33, 2.46, 10.782], [7.97, 1.132, 6.765], [10.423, 5.112, 7.997], [2.972, 8.69, 11.591], [2.729, 0.183, 14.889], [4.451, 3.504, 14.903], [6.116, 7.375, 22.445], [10.307, 5.536, 16.76], [10.25, 4.451, 14.158], [4.875, 3.91, 18.806], [7.715, 8.817, 17.082], [2.623, 10.077, 17.875], [8.879, 2.124, 20.682], [2.159, 9.121, 22.071], [4.745, 0.372, 20.972], [5.414, 9.772, 16.365], [9.992, 3.874, 20.972], [6.149, 5.58, 18.375], [6.157, 5.618, 20.489], [8.188, 5.017, 12.214], [7.444, 3.743, 18.531], [2.318, 5.16, 16.45], [8.558, 7.37, 22.497], [3.306, 0.371, 22.496], [3.63, 5.622, 20.684], [10.188, 3.916, 18.802], [0.865, 7.374, 22.443], [5.295, 7.299, 18.786], [6.116, 3.871, 22.447], [0.908, 9.12, 20.486], [3.306, 3.871, 22.499], [2.158, 5.621, 22.071], [8.557, 0.371, 22.495], [7.411, 9.12, 22.072], [2.142, 7.284, 18.287], [2.159, 2.119, 22.071], [2.242, 3.9, 18.664], [0.907, 5.622, 20.485], [10.466, 0.427, 18.773], [1.169, 8.99, 18.433], [7.662, 0.776, 18.148], [3.629, 2.123, 20.683], [8.881, 9.121, 20.682], [8.878, 5.622, 20.681], [1.062, 5.611, 14.982], [2.378, 2.076, 16.96], [5.324, 5.087, 16.552], [7.364, 2.583, 13.036], [8.557, 3.873, 22.499], [6.157, 2.113, 20.489], [9.187, 7.454, 16.953], [0.906, 2.113, 20.487], [0.913, 2.272, 18.345], [4.998, 0.413, 18.877], [7.409, 2.12, 22.073], [9.123, 0.333, 16.975], [3.793, 0.428, 16.589], [1.187, 5.592, 18.36], [8.774, 4.041, 17.128], [3.621, 3.704, 17.078], [4.744, 3.873, 20.975], [6.195, 2.031, 18.45], [3.306, 7.371, 22.497], [6.157, 9.119, 20.489], [7.924, 10.66, 15.329], [9.995, 0.372, 20.97], [7.409, 5.621, 22.073], [3.629, 9.122, 20.682], [0.866, 3.873, 22.441], [4.744, 7.373, 20.972], [6.117, 0.373, 22.445], [0.865, 0.372, 22.443], [10.078, 7.333, 18.769], [9.886, 5.895, 11.836], [1.334, 5.677, 11.484], [9.995, 7.372, 20.97], [2.347, 6.248, 12.61], [5.932, 9.155, 18.387], [9.469, 9.73, 11.499], [0.222, 3.101, 13.572], [1.895, 4.212, 11.955], [2.326, 4.853, 13.522], [6.892, 9.715, 16.052], [9.998, 7.328, 14.969], [4.221, 4.509, 13.145], [3.28, 3.571, 11.478], [0.382, 9.741, 13.897], [1.613, 7.253, 13.72], [9.877, 2.236, 16.886], [7.758, 0.847, 13.529], [7.838, 5.985, 17.326], [7.308, 3.521, 15.817]]}, "run_times": ["melt and quench of 2 cells with the learned potential PET-MAD, 64 runs (160 atoms): 2,148 to 7,943 s each on 4 vCPUs (AMD EPYC, Intel Xeon).", "r²SCAN relaxation, 126 runs (160 atoms): 101 to 791 s each on 16 vCPUs (AMD EPYC, Intel Xeon).", "HSE06 single point, 4 runs (160 atoms): 426 to 880 s each on 16 vCPUs (AMD EPYC, Intel Xeon)."]}